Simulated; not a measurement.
{"formula": "La7ZnCl12", "space_group": "R-3", "property": "electric field gradients and quadrupole couplings", "method": {"name": "r²SCAN+rVV10", "program": "dft", "known_error": "In our tests on 74 crystals, none a known magnet or with a U, 83 quadrupole couplings lay typically 10% from the measured ones, but small ones can be far off, and in four salts with nearly degenerate d orbitals Fe's Mössbauer splittings were mostly 1.6 to 3 times too large."}, "notes": ["The gradients are for atoms at rest. Vzz is the tensor's principal value of largest size. A coupling is the size of eQVzz/h, for the isotope's tabulated quadrupole moment Q (Stone, IAEA, INDC(NDS)-0833, 2021). A site's number counts its element's sites in the structure's order.", "The gradients are those of the magnetic state, whose order, uneven filling of the orbitals or slight distortion can give a site a gradient or an asymmetry that the structure's symmetry forbids. Where it makes a site's atoms differ, the largest is given. An NQR line leaves out the hyperfine field of that order, which would split it.", "The remaining notes are on the crystal's structure and ground state.", "r²SCAN+rVV10 can choose the wrong magnetic order, or give one to a crystal that really has none."], "caution": "The crystal's structure or ground state is in some doubt; see the notes after the results.", "structure": {"cell": {"a": 15.592, "c": 8.576}, "sites": [["La", "3a", 0, 0, 0], ["La", "18f", 0.0409, 0.1725, 0.2979], ["Zn", "3b", 0, 0, 0.5], ["Cl", "18f", 0.0416, 0.5895, 0.1584], ["Cl", "18f", 0.0457, 0.1914, 0.8594]], "relaxed_in": "r²SCAN+rVV10", "starting_structure": "a calculated one from the Alexandria database"}, "values": {"sites": {"La1": {"Vzz_1e21_V_per_m2": 12.1, "asymmetry": 0.0, "isotope": "139La", "quadrupole_coupling_size_MHz": 60.1, "highest_NQR_line_MHz": 12.9}, "La2": {"Vzz_1e21_V_per_m2": 6.56, "asymmetry": 0.73, "isotope": "139La", "quadrupole_coupling_size_MHz": 32.7, "highest_NQR_line_MHz": 6.61}, "Zn": {"Vzz_1e21_V_per_m2": 4.55, "asymmetry": 0.0, "isotope": "67Zn", "quadrupole_coupling_size_MHz": 13.4, "highest_NQR_line_MHz": 4.03}, "Cl1": {"Vzz_1e21_V_per_m2": -4.1, "asymmetry": 0.74, "Vzz_axis": "at 85° to its shortest bond (to La)", "isotope": "35Cl", "quadrupole_coupling_size_MHz": 8.1, "highest_NQR_line_MHz": 4.41}, "Cl2": {"Vzz_1e21_V_per_m2": -0.44, "asymmetry": 0.21, "Vzz_axis": "at 71° to its shortest bond (to La)", "isotope": "35Cl", "quadrupole_coupling_size_MHz": 0.879, "highest_NQR_line_MHz": 0.443}}}, "ground_state": {"method": "r²SCAN+rVV10", "program": "dft", "energy_above_hull_meV_per_atom": 76, "magnetic_order": "antiferromagnetic"}, "notes_on_the_results": {"notes": ["By Löwdin's projections, Cl1's p orbital along the axis of Vzz holds 1.88 electrons, and the two across it 1.78 each on average; Cl2's p orbital along the axis of Vzz holds 1.81 electrons, and the two across it 1.80 each on average. These counts move charge from anions to cations, so they compare only between sites with like neighbours, and to about 0.03 electron. In our tests an imbalance of under 0.2 electron followed the gradient poorly.", "The remaining notes are on the crystal's structure and ground state.", "In r²SCAN+rVV10, a gap as narrow as this crystal's is often half the real one, or less."]}, "run_times": {"this_property": ["r²SCAN+rVV10 single point with electric field gradients (40 atoms, 108 k-points, spin-polarised): 12 min on 16 vCPUs (Intel Xeon).", "r²SCAN+rVV10 single point (40 atoms, 108 k-points, spin-polarised): 14 min on 16 vCPUs (Intel Xeon).", "Together these used 6.9 vCPU-hours."]}}